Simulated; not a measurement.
{"material": "amorphous SiO₂/largely crystalline HfO₂ with an oxide layer of Sm", "family": "dipole layers between amorphous silica and largely crystalline hafnia", "design": {"dopant": "Sm", "codopant": null, "share": 50}, "added_cations_1e14_per_cm2": {"Sm": 7.26}, "method": "Learned potentials made this structure. NEP89 quenched the two films, and PET-MAD relaxed them, and then, with every mass set to 25 u, melted the middle of the stack at 5000 K, held it at 3200 K for 4.5 ps, cooled it to 1400 K in 9 ps and then to 100 K, and relaxed it. r²SCAN in our DFT code at 500 eV (PAW, Γ point, dipole correction) then relaxed it for up to 12 steps, towards 0.12 eV/Å. Atoms tagged 0 stayed where the potentials put them, and those tagged 2 moved as one body. The undoped stacks' and crystalline oxides' values were calculated beforehand in our DFT code, with the same PAW files. A threshold shift is the vacuum step of a blank, which is the same stack with a layer of HfO₂, less this stack's. The learned potential is poor for open 4f shells, so it melted Y in place of Sm, and only the DFT relaxation tells the two apart. There Sm is trivalent, with its 4f electrons held in the core, so their levels are left out of the gap.", "check_against_measurements": "This method missed its check: for six elements, differences between mean shifts were 0.32 V off, where 0.25 was allowed and predicting no change gives 0.44. That supports a large change's direction, and not its size. The other quantities are unchecked. No measured shift was compared for Sm.", "limits": "There is no silicon channel, gate metal or fixed charge, and the layer was put at the interface by hand. The potentials have no explicit long-range electrostatics. PET-MAD's energies favour large dipoles more than r²SCAN's do, so it probably exaggerates differences between layers. The slab's free faces can set its gap. The melt's height is fixed by an assumed volume for each oxide, which the added thickness mostly repeats.", "note": "This is one small glass. Its step scatters from glass to glass by 0.6 to 1.2 V, depending on the layer, so only the mean of many is a prediction. A state's shares are as our DFT code divides it among the atoms, and another division would give other shares.", "caution": "Some of these results are doubtful; see the notes after them.", "zero_of_the_shifts": "The blank only adds HfO₂ to HfO₂, which should shift nothing, yet its vacuum step lies 0.26 ± 0.05 V from that of the stack with no layer, for an unknown cause. So the zero of these shifts is unsure by about that much, and those from the blank were mostly more negative than the measured ones.", "threshold_shift_of_all_cells_V": {"mean": -0.612, "standard_error": 0.08, "cells": 127, "mean_from_the_stack_with_no_layer": -0.344}, "r2SCAN": {"vacuum_step_hafnia_less_silica_eV": -1.127, "slab_gap_eV": 3.808, "highest_filled_state_shares": {"O": 0.94, "Si": 0.01, "Hf": 0.01, "Sm": 0.05}, "lowest_empty_state_shares": {"O": 0.39, "Si": 0.0, "Hf": 0.61, "Sm": 0.0}, "threshold_shift_V": -0.695, "largest_force_left_eV_per_angstrom": 0.113, "dopants": {"Sm": {"effective_coordination_number": 5.77, "oxygen_bond_angstrom": 2.354, "share_of_its_oxygens_on_Si": 0.64, "share_of_its_oxygens_on_Hf": 0.48}}, "Si_O_Si_bridges": 39, "oxygens_on_one_Si": 18, "O_O_bonds": 0}, "structure_from_the_learned_potentials": {"cell_angstrom": [10.5, 10.5, 29.0], "elements": "O O Si O O O O O O Si Si Si Si O O Si O Si O O O Si Si O O Si O O Si O O O O Si O Si Si O O Si O O O O O O O O Si O O O Si O O O O Si Si Si Si O Si Si O O O O O Si O O Hf O O Hf O Hf Hf O O O Hf Hf O O Hf O Hf O Hf O O O Hf O Hf O O O O O Hf O O O O O O O O O O O O O O O O Hf O O Hf Hf O O O Hf O O Hf Hf O O O Hf O O Hf Hf O Hf Hf Hf O O Sm O O O Sm Sm O O O O Sm Sm Sm O O O Sm Sm", "tags": "11001001010010001110111011101010100111100110100101100101011000010011101021212121212121112222221211111221222211121111211111121122221122221221212211111111111111111111", "positions_angstrom": [[0.03, 2.538, 13.015], [4.32, 8.511, 9.74], [0.344, 5.976, 6.058], [9.718, 9.804, 5.246], [6.976, 2.522, 9.602], [4.152, 6.838, 7.744], [7.251, 0.693, 5.13], [8.009, 5.486, 9.056], [0.529, 8.757, 7.365], [7.24, 6.371, 14.882], [0.458, 9.596, 8.737], [3.5, 6.407, 6.317], [1.83, 4.627, 16.294], [6.832, 5.11, 6.608], [0.654, 3.058, 7.789], [5.507, 4.121, 6.476], [6.808, 10.449, 9.614], [8.065, 7.619, 12.333], [0.917, 8.486, 14.952], [6.113, 8.684, 7.75], [4.56, 2.764, 10.557], [5.633, 3.41, 9.508], [7.389, 5.402, 10.56], [4.323, 5.068, 5.86], [8.109, 9.163, 11.898], [9.319, 10.015, 11.226], [9.532, 6.948, 12.553], [5.189, 3.599, 7.984], [1.022, 2.06, 8.961], [5.562, 2.706, 5.604], [7.968, 4.487, 11.776], [8.28, 10.356, 7.334], [6.41, 1.531, 11.983], [6.818, 10.139, 8.017], [4.544, 0.043, 5.214], [3.315, 1.743, 10.658], [7.17, 1.227, 10.608], [0.898, 4.639, 11.938], [9.755, 9.318, 9.799], [5.759, 1.071, 5.767], [3.595, 9.379, 7.364], [3.52, 0.656, 16.34], [2.43, 2.269, 11.943], [9.48, 6.137, 6.987], [3.99, 3.839, 13.851], [8.721, 3.647, 7.338], [3.735, 7.748, 5.355], [1.788, 9.24, 9.621], [0.486, 8.895, 5.73], [0.378, 2.534, 10.352], [7.243, 6.897, 11.139], [1.92, 6.02, 6.535], [4.563, 8.34, 8.168], [8.746, 0.994, 10.949], [1.916, 9.595, 5.286], [5.872, 4.797, 10.344], [0.292, 7.362, 5.161], [3.104, 9.183, 10.588], [7.145, 2.028, 15.444], [8.717, 0.44, 5.862], [3.476, 9.358, 5.736], [0.119, 4.393, 5.579], [10.071, 3.192, 6.573], [0.959, 3.054, 11.787], [9.642, 1.796, 5.86], [0.574, 0.648, 8.361], [3.646, 0.208, 10.924], [2.607, 1.968, 9.231], [6.275, 5.168, 14.368], [8.234, 5.179, 7.475], [7.26, 7.564, 13.758], [5.866, 0.78, 7.364], [6.72, 5.842, 22.343], [10.134, 8.372, 19.661], [4.971, 6.956, 22.052], [6.863, 7.008, 18.373], [6.718, 4.469, 23.815], [5.066, 4.456, 19.684], [1.472, 3.178, 23.443], [8.244, 5.52, 18.043], [3.222, 4.469, 23.814], [6.657, 0.384, 20.268], [8.471, 8.429, 23.439], [3.298, 1.402, 18.193], [1.473, 9.684, 21.856], [10.356, 0.356, 20.179], [8.464, 4.586, 19.794], [9.719, 3.306, 18.936], [3.219, 5.842, 22.34], [3.22, 9.719, 23.815], [10.221, 0.596, 22.339], [10.22, 4.472, 23.816], [3.221, 2.028, 23.87], [6.721, 7.278, 23.868], [1.402, 9.226, 19.606], [1.472, 4.433, 21.859], [2.023, 9.571, 16.122], [1.693, 8.184, 17.744], [5.087, 5.634, 18.05], [2.765, 8.425, 11.936], [7.2, 2.79, 16.927], [8.469, 4.434, 21.86], [8.471, 3.178, 23.443], [10.24, 5.508, 20.27], [10.221, 2.03, 23.867], [3.22, 7.278, 23.866], [4.971, 1.707, 22.052], [10.221, 7.281, 23.867], [10.121, 1.967, 16.495], [1.452, 0.133, 17.965], [1.455, 0.58, 14.782], [8.469, 9.683, 21.855], [2.784, 3.264, 16.365], [4.706, 2.815, 18.561], [3.146, 5.179, 20.018], [5.642, 2.347, 14.904], [8.47, 6.958, 22.051], [1.733, 2.516, 19.038], [6.802, 8.303, 20.067], [6.699, 1.673, 18.646], [3.269, 8.218, 19.719], [5.306, 0.254, 18.123], [10.402, 1.486, 18.396], [6.72, 0.593, 22.342], [2.983, 5.795, 16.225], [0.645, 4.518, 15.209], [10.22, 9.722, 23.809], [1.472, 8.428, 23.439], [4.97, 9.68, 21.858], [1.472, 1.71, 22.052], [8.485, 9.492, 19.658], [1.31, 4.383, 19.639], [4.972, 4.431, 21.857], [6.721, 2.028, 23.868], [6.721, 9.719, 23.814], [4.971, 8.426, 23.441], [8.682, 5.692, 15.115], [8.47, 1.709, 22.051], [3.22, 0.593, 22.343], [3.446, 7.258, 17.68], [1.47, 6.958, 22.05], [5.021, 9.419, 19.786], [10.22, 5.844, 22.343], [4.972, 3.177, 23.441], [6.546, 7.063, 16.181], [5.194, 8.2, 18.12], [9.905, 1.006, 14.375], [8.295, 2.817, 14.566], [1.051, 4.907, 17.71], [10.44, 10.039, 12.395], [6.032, 9.345, 16.362], [3.128, 1.959, 14.558], [6.876, 3.244, 19.841], [8.481, 0.729, 18.456], [7.783, 8.726, 17.816], [6.685, 5.727, 20.181], [5.915, 3.501, 12.807], [4.804, 4.455, 15.808], [9.668, 4.69, 13.276], [3.35, 0.344, 19.994], [7.439, 0.436, 15.502], [3.765, 8.503, 16.119], [0.919, 8.124, 12.93], [9.314, 4.096, 16.572]]}, "structure_after_r2SCAN": {"cell_angstrom": [10.5, 10.5, 29.0], "elements": "O O Si O O O O O O Si Si Si Si O O Si O Si O O O Si Si O O Si O O Si O O O O Si O Si Si O O Si O O O O O O O O Si O O O Si O O O O Si Si Si Si O Si Si O O O O O Si O O Hf O O Hf O Hf Hf O O O Hf Hf O O Hf O Hf O Hf O O O Hf O Hf O O O O O Hf O O O O O O O O O O O O O O O O Hf O O Hf Hf O O O Hf O O Hf Hf O O O Hf O O Hf Hf O Hf Hf Hf O O Sm O O O Sm Sm O O O O Sm Sm Sm O O O Sm Sm", "tags": "11001001010010001110111011101010100111100110100101100101011000010011101021212121212121112222221211111221222211121111211111121122221122221221212211111111111111111111", "positions_angstrom": [[0.169, 2.464, 12.961], [4.325, 8.497, 9.735], [0.344, 5.976, 6.058], [9.718, 9.804, 5.246], [7.049, 2.51, 9.585], [4.152, 6.838, 7.744], [7.251, 0.693, 5.13], [7.988, 5.554, 9.028], [0.529, 8.757, 7.365], [7.29, 6.324, 14.815], [0.458, 9.596, 8.737], [3.5, 6.407, 6.317], [1.934, 4.467, 16.225], [6.832, 5.11, 6.608], [0.654, 3.058, 7.789], [5.507, 4.121, 6.476], [6.828, 10.44, 9.605], [7.971, 7.616, 12.291], [0.907, 8.294, 14.893], [6.113, 8.684, 7.75], [4.635, 2.684, 10.488], [5.694, 3.37, 9.466], [7.328, 5.44, 10.503], [4.323, 5.068, 5.86], [8.062, 9.156, 11.844], [9.331, 9.921, 11.172], [9.401, 6.875, 12.415], [5.189, 3.599, 7.984], [1.05, 2.056, 8.938], [5.562, 2.706, 5.604], [7.948, 4.469, 11.628], [8.28, 10.356, 7.334], [6.481, 1.457, 11.958], [6.818, 10.139, 8.017], [4.544, 0.043, 5.214], [3.357, 1.714, 10.568], [7.242, 1.198, 10.589], [0.97, 4.66, 11.93], [9.719, 9.251, 9.727], [5.759, 1.071, 5.767], [3.595, 9.379, 7.364], [3.615, 0.459, 16.196], [2.53, 2.308, 11.855], [9.48, 6.137, 6.987], [3.985, 3.852, 13.862], [8.721, 3.647, 7.338], [3.735, 7.748, 5.355], [1.774, 9.229, 9.644], [0.486, 8.895, 5.73], [0.451, 2.563, 10.332], [7.078, 6.892, 11.148], [1.92, 6.02, 6.535], [4.563, 8.34, 8.168], [8.825, 0.937, 10.914], [1.916, 9.595, 5.286], [5.838, 4.783, 10.273], [0.292, 7.362, 5.161], [3.114, 9.168, 10.58], [7.189, 1.948, 15.273], [8.717, 0.44, 5.862], [3.476, 9.358, 5.736], [0.119, 4.393, 5.579], [10.071, 3.192, 6.573], [1.055, 3.077, 11.756], [9.642, 1.796, 5.86], [0.574, 0.648, 8.361], [3.652, 0.192, 10.889], [2.646, 1.95, 9.149], [6.409, 5.092, 14.247], [8.234, 5.179, 7.475], [7.242, 7.595, 13.766], [5.866, 0.78, 7.364], [6.788, 5.688, 22.222], [10.184, 8.255, 19.536], [5.04, 6.802, 21.932], [6.905, 6.912, 18.29], [6.787, 4.315, 23.695], [5.14, 4.316, 19.588], [1.541, 3.025, 23.323], [8.289, 5.433, 17.963], [3.29, 4.316, 23.693], [6.717, 0.268, 20.14], [8.54, 8.275, 23.318], [3.361, 1.29, 18.026], [1.542, 9.53, 21.736], [10.42, 0.223, 20.056], [8.53, 4.473, 19.686], [9.775, 3.176, 18.837], [3.288, 5.688, 22.22], [3.289, 9.565, 23.694], [10.29, 0.442, 22.218], [10.289, 4.318, 23.695], [3.29, 1.875, 23.749], [6.79, 7.125, 23.747], [1.453, 9.104, 19.492], [1.541, 4.279, 21.739], [2.044, 9.394, 16.019], [1.74, 8.04, 17.662], [5.157, 5.544, 18.012], [2.855, 8.408, 11.936], [7.178, 2.695, 16.766], [8.538, 4.28, 21.74], [8.54, 3.024, 23.322], [10.311, 5.368, 20.158], [10.29, 1.876, 23.747], [3.289, 7.124, 23.745], [5.04, 1.553, 21.932], [10.29, 7.128, 23.746], [10.192, 1.83, 16.396], [1.523, 0.005, 17.839], [1.472, 0.388, 14.708], [8.538, 9.529, 21.734], [2.832, 3.069, 16.347], [4.768, 2.723, 18.403], [3.209, 5.038, 19.91], [5.679, 2.211, 14.732], [8.539, 6.804, 21.931], [1.797, 2.374, 18.944], [6.862, 8.189, 19.954], [6.763, 1.551, 18.515], [3.324, 8.105, 19.626], [5.357, 0.166, 18.0], [10.477, 1.364, 18.282], [6.789, 0.439, 22.222], [3.093, 5.616, 16.212], [0.781, 4.413, 15.109], [10.289, 9.568, 23.688], [1.541, 8.275, 23.319], [5.039, 9.526, 21.738], [1.541, 1.556, 21.932], [8.541, 9.377, 19.517], [1.38, 4.229, 19.544], [5.04, 4.277, 21.737], [6.79, 1.875, 23.748], [6.79, 9.566, 23.694], [5.04, 8.272, 23.321], [8.764, 5.734, 15.056], [8.539, 1.556, 21.931], [3.289, 0.439, 22.223], [3.496, 7.122, 17.605], [1.539, 6.805, 21.93], [5.067, 9.322, 19.66], [10.288, 5.69, 22.223], [5.04, 3.024, 23.32], [6.522, 6.884, 16.125], [5.232, 8.109, 18.009], [9.885, 0.807, 14.242], [8.339, 2.777, 14.442], [1.121, 4.763, 17.623], [10.483, 9.839, 12.296], [6.024, 9.237, 16.149], [3.149, 1.835, 14.407], [6.946, 3.121, 19.7], [8.542, 0.624, 18.328], [7.841, 8.612, 17.684], [6.75, 5.598, 20.088], [5.837, 3.515, 12.654], [4.997, 4.293, 15.854], [9.582, 4.579, 13.194], [3.424, 0.242, 19.868], [7.548, 0.374, 15.325], [3.767, 8.306, 15.984], [0.973, 7.808, 12.842], [9.421, 4.028, 16.492]]}, "notes_on_the_results": {"known_limit": "Where our DFT code holds a lanthanide's 4f shell in the core, it uses pslibrary's PAW files with an added f projector. That projector was set by agreement with VASP, so a repeat in VASP isn't wholly independent. "}, "run_times": ["melt and quench of 2 cells with the learned potential PET-MAD, 64 runs (164 atoms): 2,172 to 5,386 s each on 4 vCPUs (AMD EPYC, Intel Xeon).", "r²SCAN relaxation in our DFT code, 128 runs (164 atoms): 154 to 1,190 s each on 16 vCPUs (AMD EPYC, Intel Xeon).", "HSE06 single point in our DFT code, 4 runs (164 atoms): 457 to 624 s each on 16 vCPUs (AMD EPYC)."]}